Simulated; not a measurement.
{"formula": "Ba2Si", "space_group": "Pnma", "property": "point defect", "of": {"defect": "Er on Ba's site", "site": ["Ba", "4c", 0.1464, 0.25, 0.5835]}, "method": {"name": "r²SCAN supercell at one k-point, searched from several starting structures in PBEsol, corrected for its size, and set against HSE06's band edges, with the 4f electrons of Er held in the core, as many as Er³⁺ has", "program": "VASP 6.6.1, with our DFT code for the band edges and the permittivity, and pydefect 0.10.1 for the correction", "known_error": "This sort of defect wasn't checked systematically, but donors' levels deeper than 0.1 eV were 0.4 eV from measured ones on average, and anion vacancies' 0.6 eV; any level at which the 4f shell of Er gains or loses an electron is missing, and so is any charge that needs one; formation energies were 0.5 eV off for Schottky and Frenkel pairs, nearly all in halides, and a like calculation of neutral oxygen vacancies was 0.8 eV off."}, "notes": ["Only the nearest neighbours are listed, so longer bonds may be left out."], "caution": "Some of these results are doubtful; see the notes after them.", "values": {"host_band_gap_eV": 0.3, "stable_charges": [1, 0], "further_charges_may_be_stable": true, "transition_levels": [{"charges": "+1/0", "above_valence_band_eV": 0.3, "below_conduction_band_eV": 0.0, "kind": "shallow donor"}], "formation_energy_with_fermi_level_at_valence_band_top_eV": {"+1": -0.04, "0": 0.26}, "formation_energy_with_fermi_level_in_mid_gap_eV": 0.11, "growth_for_these_energies": {"favours_the_defect": "most", "chemical_potentials_from_elements_at_0_K_eV": {"Er": -0.46, "Ba": 0.0}, "in_equilibrium_with": ["elemental Ba", "solid Er₅Si₃ from the Materials Project"]}}, "structure": {"cell": {"a": 8.465, "b": 5.411, "c": 10.121}, "sites": [["Ba", "4c", 0.0189, 0.25, 0.1715], ["Ba", "4c", 0.1464, 0.25, 0.5835], ["Si", "4c", 0.2492, 0.25, 0.9003]], "relaxed_in": "r²SCAN", "starting_structure": "a calculated one from the Materials Project"}, "ground_state": {"method": "r²SCAN", "program": "our DFT code", "energy_above_hull_meV_per_atom": 0, "magnetic_order": "none"}, "notes_on_the_results": {"notes": ["Charges from +1 to −1 were calculated, in a supercell of 48 atoms whose images lie 13.2 Å apart. There, at one mean-value k-point, away from Γ, VASP relaxed eleven defect structures with PBEsol, and then, with r²SCAN, the best at each charge that the defect held. A relaxation stops, often at its first step in the second functional, once it is predicted to gain under 4 meV more in the first or 8 meV in the second, and that gain is counted. One that runs out of steps may have up to 50 meV left. The size correction (after Kumagai and Oba) uses a static permittivity of 26 to 39 by axis, from our DFT code's perturbation theory with r²SCAN. That functional gives this crystal a direct gap of only 0.16 eV, so the permittivity is a rough one, from a coarse k-mesh that avoids the points of high symmetry. Of two sites it is on the one that is lowest at a charge of +1, by 0.74 eV in PBEsol. Its other charges were started only there, and on another site its levels may differ.", "Aligned by the mean electrostatic potential, HSE06's valence-band top lies 0.18 eV below r²SCAN's, and its conduction-band bottom level with r²SCAN's, whose gap is 0.13 eV with the supercell's settings. Unless it is said below, a deep level stays put while those edges move, so its depth changes by that edge's shift.", "The level (+1/0) is shallow: no deeper state of its electron was found by a search that began in PBEsol, and a hydrogen-like model with a calculated band mass of 0.27 free-electron masses binds it by under 0.01 eV.", "At a charge of +1, it has 4 Si at 2.97 to 3.02 Å and 6 Ba at 3.83 to 4.03 Å, where Ba had 4 Si at 3.32 to 3.40 Å and 6 Ba at 3.93 to 4.04 Å.", "The 4f electrons of Er are held in the core, so any band edge, level or trapping that they would bring is left out. At a charge of −1 the extra electrons spread widely from each of the search's usual starting structures that settled in PBEsol, whose conduction band lies too low. So four distorted starting structures were relaxed again at a k-point where that band lies 0.26 eV higher. None gave a settled structure with those electrons localised in the gap. A DX centre isn't ruled out.", "With the Fermi level less than 0.04 eV above the valence-band top its energy is below zero, so it would form until it had pushed the Fermi level back.", "The remaining notes are on the crystal's structure and ground state.", "In r²SCAN, a gap as narrow as this crystal's is often half the real one, or less."]}, "run_times": {"this_property": ["Our DFT code, r²SCAN single point, 2 runs (12 atoms): 10 s (24 k-points) and 18 s (90 k-points) on 4 vCPUs (Intel Xeon).", "Our DFT code, HSE06 single point with band energies, 2 runs (12 atoms, 32 k-points): 69 s (bands at 2 k-points) and 92 s (bands at 4 k-points) on 32 vCPUs (Intel Xeon).", "Our DFT code, r²SCAN single point with band energies (12 atoms, 54 k-points, bands at 4 k-points): 15 s on 4 vCPUs (Intel Xeon).", "Our DFT code, r²SCAN DFPT permittivity and Born charges with their ground state (12 atoms, 24 k-points): 3.1 min on 16 vCPUs (Intel Xeon).", "Our DFT code, r²SCAN DFPT Γ-point phonons with their ground state (12 atoms, 24 k-points): 5.2 min on 16 vCPUs (Intel Xeon).", "pydefect, finite-size charge corrections, 10 runs: 2 s each on 4 vCPUs, summing to 20 s.", "Its runs, timed or not, include those on the perfect crystal, and any on an element, but not those behind its hull of competing phases."]}}